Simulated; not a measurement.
{"formula": "GeAsSe", "space_group": "Pnna", "property": "point defect", "of": {"defect": "interstitial H"}, "method": {"name": "DD-RSH-CAM supercell at one k-point, with the atoms relaxed from where r²SCAN+rVV10 left them after a search in PBEsol, and corrected for its size, with r²SCAN+rVV10's changes of energy in a larger supercell of 96 atoms", "program": "VASP 6.6.1, with our DFT code for the band gap and the permittivities, and pydefect 0.10.1 for the correction", "known_error": "Hydrogen's levels were 0.13 eV from measured ones on average in eight semiconductors; those tests had no larger supercell and no relaxation in the hybrid."}, "notes": ["Charges from +1 to −1 were calculated, in a supercell of 48 atoms whose images lie 10.2 Å apart. There, at one mean-value k-point, away from Γ, VASP relaxed 31 defect structures with PBEsol, and then, with r²SCAN+rVV10, the best at each charge that the defect held. A relaxation stops, often at its first step in the second functional, once it is predicted to gain under 4 meV more in the first or 8 meV in the second, and that gain is counted. One that runs out of steps may have up to 50 meV left. The size correction (after Kumagai and Oba) uses a static permittivity of 7.4 to 12.9 by axis.", "Only its likeliest places were calculated, so a lower one may have been missed. Only the nearest neighbours are listed, so longer bonds may be left out.", "The remaining notes are on the crystal's structure and ground state.", "The gap in r²SCAN+rVV10 is typically 20 to 30% too narrow, by our tests."], "values": {"host_band_gap_eV": 2.56, "stable_charges": [1, -1], "transition_levels": [{"charges": "+1/-1", "above_valence_band_eV": 1.88, "below_conduction_band_eV": 0.68}]}, "structure": {"cell": {"a": 5.085, "b": 10.188, "c": 11.907}, "sites": [["Ge", "4c", 0.25, 0, 0.2343], ["Ge", "4d", 0.7052, 0.25, 0.25], ["As", "8e", 0.0785, 0.5855, 0.8688], ["Se", "8e", 0.0716, 0.6566, 0.39]], "relaxed_in": "r²SCAN+rVV10", "starting_structure": "a measured one from the Crystallography Open Database"}, "ground_state": {"method": "r²SCAN+rVV10", "program": "our DFT code", "energy_above_hull_meV_per_atom": 0, "magnetic_order": "none"}, "notes_on_the_results": {"notes": ["VASP then relaxed the perfect cell and three of the defect's structures in DD-RSH-CAM, on the same lattice but without dispersion forces. The perfect cell's atoms moved by up to 0.05 Å, which gained 0.23 eV, and the defect's structures were given the same moves beforehand. The valence-band top is the perfect cell's highest level, moved by r²SCAN's step from its k-point to the true top. The gap of 2.56 eV is DD-RSH-CAM's by our DFT code on r²SCAN's structure, plus the 0.11 eV by which relaxing widened it at the cell's k-point. DD-RSH-CAM's share of exact exchange falls from 100% at short range to 12% at long range, which is the inverse of the crystal's electronic permittivity, and is half way between at 0.4 Å.", "With r²SCAN+rVV10, VASP also relaxed the states that are stable or nearly so in a larger supercell, of 96 atoms whose images lie 14.4 Å apart, and corrected them likewise. That changed their energies by −0.01 eV at +1, −0.04 eV at 0 and +0.08 eV at −1. DD-RSH-CAM wasn't run in that cell, and its energies at those charges are given the same changes.", "As the Fermi level rises through the gap, the defect's charge goes from +1 to −1. (+1/−1) lies 1.88 eV above the valence-band top and 0.68 eV below the conduction-band bottom. It takes more than one electron at once (negative U), and there the charge 0 lies 0.26 eV higher.", "Counting from the valence-band top, the study from r²SCAN+rVV10's energies, in HSE06's gap of 2.3 eV, has (+1/−1) at 1.60 eV. That puts (+1/−1) 0.67 eV below HSE06's conduction-band bottom.", "At a charge of +1, it has 1 As at 1.50 Å. At a charge of −1, it has 1 As at 1.54 Å.", "The defect's own relaxation in DD-RSH-CAM gained 0.02 eV at +1, 0.10 eV at 0 and 0.03 eV at −1.", "From H₂ gas at 1000 K and 1 bar, whatever else that would form, H⁺ costs −0.02 eV with the Fermi level at the valence-band top.", "The following capture's numbers are only for information, and aren't settled, since one of its two states isn't counted as stable. At a charge of −1 the defect can capture a hole from the valence-band top, which frees 1.62 eV. The atoms then move, by 6.0 amu^½ Å in mass-weighted distance, and give 0.45 eV to phonons, so the emission peaks at 1.17 eV. Of that relaxation, 0.03 eV is the correction for the cell's size, mostly for the ions' polarisation beyond it. The motion and its forces are only those within the cell. By the forces that set off that motion, the phonons' mean energy is 22 meV, and so the Huang–Rhys factor is 20. That makes the band 0.23 eV wide at half its height in the cold, and 0.37 eV at 300 K. The two states' parabolas cross 0.77 eV up, which is the classical barrier to capture without light. Any error in DD-RSH-CAM's gap passes into these energies. This capture is at the level (0/−1), 1.62 eV above the valence-band top and 0.94 eV below the conduction-band bottom. That isn't among the levels above, since the state at a charge of 0 misses being stable by 0.26 eV where it comes nearest. In that state, with one unpaired electron and 45% of the atoms' spin on one Ge and one As, it has 1 As at 1.54 Å."]}, "run_times": {"this_property": ["Our DFT code, r²SCAN DFPT permittivity and Born charges with their ground state (24 atoms, 36 k-points, further k-points of its own for the field's response): 82 s on 16 vCPUs (AMD EPYC).", "Our DFT code, RPA@r²SCAN dielectric matrix at one q-point with its ground state (24 atoms, 2 k-points, 2,573 empty bands, 100 eV screening cutoff): 2.3 min on 16 vCPUs (AMD EPYC).", "Our DFT code, DD-RSH-CAM single point (24 atoms, 20 k-points): 3.2 min on 32 vCPUs (AMD EPYC).", "Our DFT code, DD-RSH-CAM's screened stand-in single point with band energies (24 atoms, 20 k-points, bands at 10 k-points): 7.4 min on 32 vCPUs (AMD EPYC).", "Our DFT code, r²SCAN single point (24 atoms, 16 k-points): 13 s on 4 vCPUs (AMD EPYC).", "Our DFT code, r²SCAN single point (24 atoms, 72 k-points): 9 s on 16 vCPUs (AMD EPYC).", "Our DFT code, r²SCAN single point with band energies, 3 runs (24 atoms, 16 k-points): from 11 s (bands at 36 k-points) to 13 s (bands at 52 k-points) on 16 vCPUs (AMD EPYC), summing to 36 s.", "Our DFT code, r²SCAN single point with band energies (24 atoms, 32 k-points, bands at 4 k-points): 28 s on 4 vCPUs (AMD EPYC).", "Our DFT code, HSE06 single point with band energies (24 atoms, 20 k-points, bands at 10 k-points): 6.6 min on 32 vCPUs (AMD EPYC).", "Our DFT code, r²SCAN DFPT Γ-point phonons, permittivity and Born charges with their ground state (24 atoms, 36 k-points, further k-points of its own for the field's response): 2.3 min on 16 vCPUs (AMD EPYC).", "pydefect, finite-size charge corrections, 35 runs: 2 to 4 s each on 4 vCPUs, summing to 77 s.", "Its runs, timed or not, include those on the perfect crystal, and the semilocal search for the defect's structures."]}}